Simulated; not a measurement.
{"formula": "Pd3Pt2Au4", "space_group": "C2/m", "property": "orbital make-up of the electronic states", "method": {"name": "r²SCAN, with Löwdin's projections of the states", "program": "our DFT code", "known_error": "In our tests on 61 crystals, our DFT code and VASP agreed within 0.05 eV on a centre and 1 point on a share nine times in ten, but another choice of orbitals often changes a share by 10 to 60% of itself, and typically moves a centre by 0.1 eV, or by 0.3 for an early metal's d and 0.7 for a metal's p."}, "notes": ["Our DFT code projects the states on free atoms' orbitals, made orthogonal by Löwdin's method, and our own script averages over energy, so counts and shares are approximate.", "A shell's centre is the mean energy of the middle 80% of its filled states, over all its element's atoms, and its marks are the means around their 10% and 90% points. Its count includes its share of the bonds, so a formally empty shell has one too.", "Energies are from the Fermi level, and states are counted down to −12 eV. A shell may have gaps between its marks, so its centre is a mean and needn't be a level. Weight in a distant band can pull a mark far out, and the centre too.", "Densities of states are of both spins, and are converged to about 5%, except beside narrow peaks and in dips. Those at the Fermi level are averaged over about 0.1 eV, so beside a steep edge they take in its tail.", "The rest of the states lies in shells that aren't named, such as most elements' outer s, or in no orbital, as between the atoms. Most metals' empty p shells aren't projected on, so their neighbours' counts and shares take in part of that weight.", "These states are calculated without spin–orbit coupling, which would split Au 5d and Pt 5d."], "values": {"filled_shells": {"Pd 4d": {"electrons_per_atom": 9.3, "centre_eV": -2.24, "lower_mark_eV": -4.8, "upper_mark_eV": -0.5}, "Pt 5d": {"electrons_per_atom": 9.1, "centre_eV": -2.57, "lower_mark_eV": -5.3, "upper_mark_eV": -0.5}, "Au 5d": {"electrons_per_atom": 9.7, "centre_eV": -4.02, "lower_mark_eV": -5.9, "upper_mark_eV": -1.4}}, "states_at_the_fermi_level_per_eV_per_atom": 0.71, "mean_states_per_eV_per_atom_in_ranges_from_the_fermi_level": {"−1.5 to 0 eV": 1.54, "−0.3 to 0 eV": 1.15, "0 to 0.3 eV": 0.51, "0 to 1.5 eV": 0.33}, "shares_at_the_fermi_level_percent": {"Pd 4d": 45, "Pt 5d": 34, "Au 5d": 10, "the rest": 11}, "states_at_the_fermi_level_per_eV_per_atom_of_its_element": {"Pd 4d": 0.97, "Pt 5d": 1.08, "Au 5d": 0.16}}, "structure": {"cell": {"a": 9.466, "b": 2.831, "c": 11.663, "beta": 111.96}, "sites": [["Pd", "2a", 0, 0, 0], ["Pd", "4i", 0.111, 0, 0.4393], ["Pt", "4i", 0.4432, 0, 0.7792], ["Au", "4i", 0.2205, 0, 0.8872], ["Au", "4i", 0.3364, 0, 0.3405]], "relaxed_in": "r²SCAN", "starting_structure": "a calculated one from the Alexandria database"}, "ground_state": {"method": "r²SCAN", "program": "our DFT code", "energy_above_hull_meV_per_atom": 57, "magnetic_order": "none"}, "notes_on_the_results": {"notes": ["Within 1.5 eV of the Fermi level the density of states, per eV and atom and averaged over about 0.1 eV, is highest (1.80) at −0.50 eV. Within 1.5 eV of the Fermi level it is lowest (0.25) at the upper end of that range."]}, "run_times": {"this_property": ["Our DFT code, r²SCAN single point with density of states (9 atoms, 13×13×13 k-mesh, 24×24×24 k-mesh for the density of states): 3.1 min on 16 vCPUs (AMD EPYC)."]}}